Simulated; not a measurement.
{"formula": "Hf3Co2Cu3", "space_group": "P-62m", "property": "relaxed structure and formation energy", "method": {"name": "r²SCAN", "program": "dft", "known_error": "On magnetic metals in our tests, it missed measured formation enthalpies by 0.08 eV per atom and volumes by 2% on average. Its competing phases and elements may have used any of our builds. Put on one zero, their energies agreed within 0.13 meV per atom in nine of ten, but about one magnetic run in fifty ended in another state."}, "notes": ["A learned potential took the relaxation's first steps, and DFT finished it. No distortion of lower symmetry was looked for, except any that an order of spins or orbitals brings, so the crystal may be unstable against one.", "The values with spin–orbit coupling rest on a further run, with no atom moved and the spins started along c. All the others leave it out.", "The hull is built from a list of measured and predicted phases of these elements, in the same method. Most of those were relaxed by a learned potential and then loosely by DFT, which in a few left the potential's cell as it was.", "In our tests the cohesive energies of 22 transition metals missed by 0.4 eV per atom on average, and a compound carries its elements' errors in proportion.", "The states at the Fermi level are averaged over about 0.1 eV.", "The formation energy is relative to hcp Hf, ferromagnetic fcc Co (lower in r²SCAN than its usual form) and fcc Cu.", "Our list of phases has no other structure of this formula, so none was compared.", "r²SCAN puts the magnetic metals Cr, Fe and Co too low in energy beside many of their compounds, so one that has been made can seem unstable, most of all where that element is among its competing phases. In our tests, the formation energies of CoSb, Co₂P, Zr₂Co, HfCo₂, FeGe, FeSi and Cr₃Si lay about 0.1 to 0.2 eV per atom above measured ones, but those of Pt's alloys with Cr or Fe (CrPt₃, FePt, FePt₃ and Fe₃Pt) lay about as far below.", "r²SCAN can give a metal moments that are too large, or that the real one lacks, and can choose the wrong order."], "caution": "Some of these results are doubtful; see the notes after them.", "structure": {"cell": {"a": 6.689, "c": 3.151}, "sites": [["Hf", "3f", 0.4113, 0, 0], ["Co", "2d", "1/3", "2/3", 0.5], ["Cu", "3g", 0.7769, 0, 0.5]], "relaxed_in": "r²SCAN", "before_relaxation": {"source": "a calculated one from the Alexandria database", "space_group": "P-62m", "cell": {"a": 6.699, "c": 3.203}, "sites": [["Hf", "3f", 0.4126, 0, 0], ["Co", "2d", "1/3", "2/3", 0.5], ["Cu", "3g", 0.7758, 0, 0.5]]}}, "values": {"formation_energy_eV_per_atom": -0.159, "energy_above_hull_meV_per_atom": 132, "cohesive_energy_eV_per_atom": 5.19, "band_gap_eV": 0.0, "states_at_fermi_level_per_eV_per_atom": 0.66, "unenhanced_sommerfeld_coefficient_mJ_per_K2_per_mol_of_atoms": 1.56, "density_g_per_cm3": 11.48, "volume_Å3_per_atom": 15.26, "magnetic_order": "antiferromagnetic", "kind_of_order_is_decided_in_this_method": false, "net_moment_μB_per_formula_unit": 0.0, "formation_energy_with_spin_orbit_eV_per_atom": -0.166, "band_gap_with_spin_orbit_eV": 0.0, "states_at_fermi_level_with_spin_orbit_per_eV_per_atom": 0.69, "dimensions_of_bonding": 3, "is_polar": false, "nearest_neighbours_Å": {"Hf–Co": 2.56, "Cu–Cu": 2.58}, "neighbours": {"Hf": "4 Co at 2.56 Å, 6 Cu (4 at 2.86 and 2 at 2.91 Å) and 2 Hf at 3.15 Å", "Co": "6 Hf at 2.56 Å and 3 Cu at 2.68 Å", "Cu": "4 Cu (2 at 2.58 and 2 at 3.15 Å), 2 Co at 2.68 Å and 6 Hf (4 at 2.86 and 2 at 2.91 Å)"}, "shortest_distances_of_other_pairs_Å": {"Co–Co": 3.15}, "lowest_mixture_of_other_formulas": [{"formula": "HfCo", "space_group": "Pm-3m", "share_of_atoms": 0.5, "formation_energy_eV_per_atom": -0.412, "structure_is_from": "the Materials Project"}, {"formula": "Hf2Cu7", "space_group": "C2/m", "share_of_atoms": 0.427, "formation_energy_eV_per_atom": -0.168, "structure_is_by_analogy": true}, {"formula": "Hf7Cu10", "space_group": "Cmce", "share_of_atoms": 0.073, "formation_energy_eV_per_atom": -0.19, "structure_is_from": "the Materials Project"}], "energy_above_that_mixture_meV_per_atom": 132}, "notes_on_the_results": {"notes": ["The magnetic order is undecided, since the lowest states are too close to rank with confidence."]}, "run_times": {"relaxation_and_ground_state": ["The learned potential PET-OMat, first guess at the structure, which DFT may not use (8 atoms): 12 s on 4 vCPUs (AMD EPYC).", "r²SCAN single point, 12 runs: from 8 s (8 atoms, 324 k-points, light settings) to 2.6 min (16 atoms, 162 k-points, spin-polarised, light settings) on 4 vCPUs, summing to 10 min.", "r²SCAN single point, 6 runs (spin-polarised): from 25 s (8 atoms, 1,024 k-points) to 3.8 min (32 atoms, 144 k-points, light settings) on 16 vCPUs, summing to 7.0 min.", "r²SCAN relaxation, 6 runs (8 atoms): from 14 s (1,024 k-points, 4 steps) to 2.0 min (1,024 k-points, spin-polarised, 4 steps) on 16 vCPUs, summing to 4.8 min.", "r²SCAN single point with band energies (8 atoms, 1,024 k-points, bands at 222 k-points, spin-polarised): 53 s on 16 vCPUs (AMD EPYC).", "r²SCAN single point with density of states (8 atoms, 225 k-points, 1,800-point k-mesh for the density of states, spin-polarised): 14 s on 16 vCPUs (AMD EPYC).", "r²SCAN+SOC single point with density of states (8 atoms, 225 k-points, 1,800-point k-mesh for the density of states): 2.0 min on 16 vCPUs (Intel Xeon).", "Together these used 4.7 vCPU-hours."]}}